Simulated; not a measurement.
{"formula": "Ba2BiFeS5", "space_group": "Pnma", "property": "the elastic constants, and the bulk, shear and Young's moduli, in a hybrid", "method": {"name": "small strains in a hybrid, starting from the crystal as relaxed in HSEsol", "program": "dft", "run_in": "HSEsol", "as_run": ["The DFT code strained the relaxed crystal in HSEsol. Its stresses aren't corrected for its coarse k-mesh, since we make no such correction for a magnetic insulator."], "by_quantity": ["bulk modulus: HSEsol, Hill's mean"], "in_general": "The crystal is strained slightly along each independent direction, in the hybrid that relaxed it and its own magnetic order. Each cell's atoms are relaxed on a coarse k-mesh, and r²SCAN's change of stress on a fine one corrects for that, except in a magnetic or correlated insulator, or where a strain nearly closes r²SCAN's gap. The moduli are Hill's means at 0 K. The DFT code relaxes the crystal and each strained cell's atoms, and gives the stresses. Our own scripts combine them and fit the constants."}, "notes": ["The DFT code strained the relaxed crystal in HSEsol. Its stresses aren't corrected for its coarse k-mesh, since we make no such correction for a magnetic insulator."], "values": {"bulk_modulus_in_GPa": 35, "shear_modulus_in_GPa": 20, "Young's_modulus_in_GPa": 51}, "structure": {"cell": {"a": 12.037, "b": 8.835, "c": 8.802}, "sites": [["Ba", "8d", 0.1774, 0.0093, 0.1163], ["Bi", "4c", 0.4848, 0.25, 0.9665], ["Fe", "4c", 0.4052, 0.25, 0.327], ["S", "4c", 0.0043, 0.25, 0.9645], ["S", "4c", 0.2248, 0.25, 0.3827], ["S", "4c", 0.2862, 0.25, 0.8736], ["S", "8d", 0.0543, 0.5464, 0.6807]], "relaxed_in": "HSEsol", "starting_structure": "a measured one from the Crystallography Open Database"}, "notes_on_the_results": {"notes": ["Elastic constants in GPa (atoms relaxed under strains of about 1%, x along a and y in the plane of a and b, averaged over magnetic domains): C₁₁ = 75.2, C₁₂ = 21.2, C₁₃ = 15.1, C₂₂ = 75.0, C₂₃ = 34.2, C₃₃ = 41.6, C₄₄ = 33.1, C₅₅ = 18.5, C₆₆ = 19.2.", "A polycrystal, by Hill's mean: bulk modulus 35.1 GPa, shear modulus 20.5 GPa, Young's modulus 51.4 GPa, Poisson's ratio 0.26."]}, "run_times": {"this_calculation": ["HSEsol relaxation in a fixed cell for the elastic constants, 9 runs (72 atoms, 2 k-points, spin-polarised): from 37 min (4 steps) to 2.0 h (7 steps) on 32 vCPUs, summing to 12 h."]}}